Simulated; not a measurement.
{"formula": "AgAlSe2", "space_group": "I-42d", "property": "Pockels effect", "method": {"name": "r²SCAN perturbation theory for χ⁽²⁾, the Raman tensors, the Born charges and the vibrations at Γ, in a clamped cell at 0 K and at low optical frequency", "program": "The DFT code, with our own scripts for combining those by Veithen, Gonze and Ghosez's formula", "known_error": "In our tests on ten bulk crystals with gaps over 1.5 eV in r²SCAN, a main entry was typically 16% from the measured one and 0.6 to 1.3 times it, but three or four times off against films of AlN and GaN, and other entries were rougher."}, "notes": ["r is in Voigt's notation, with x, y and z along a, b and c. Symmetry gives the entries that aren't listed, and all change sign in the inverted crystal.", "Each largest value is over all polarisations of the light and directions of the field. The field's sense, which isn't given, is the one that makes r positive, and its parts' signs follow that.", "A field E changes the refractive index n by −n³rE/2.", "The remaining notes are on the crystal's structure and ground state.", "r²SCAN puts Cu's and Ag's filled d levels too high, so such a compound's gap is typically 0.6 to 1.1 eV too narrow, and can close."], "caution": "Some of these results are doubtful; see the notes after them.", "structure": {"cell": {"a": 6.001, "c": 10.935}, "sites": [["Ag", "4a", 0, 0, 0], ["Al", "4b", 0, 0, 0.5], ["Se", "8d", 0.2875, 0.25, 0.125]], "relaxed_in": "r²SCAN", "starting_structure": "a measured one from the Crystallography Open Database"}, "values": {"largest_r_pm_per_V": 2.64, "largest_n3r_pm_per_V": 39.7, "largest_n3r_over_the_permittivity_along_the_field_pm_per_V": 4.69, "of_the_largest_r": {"light_polarised": "at θ = 52° from z and φ = 45° from x", "field": "at θ = 60° from z and φ = 45° from x", "electrons_part_pm_per_V": 1.47, "ions_part_pm_per_V": 1.17, "clamped_permittivity_along_the_field": 8.48, "vibrations_that_give_most": [{"frequency_cm-1": 148, "part_pm_per_V": 0.35, "kinetic_energy": "71% on Se, 18% on Ag and 12% on Al"}, {"frequency_cm-1": 92, "part_pm_per_V": 0.32, "kinetic_energy": "48% on Ag, 39% on Se and 13% on Al"}, {"frequency_cm-1": 152, "part_pm_per_V": 0.2, "kinetic_energy": "81% on Se and 13% on Ag"}]}, "r_pm_per_V": {"r41": -2.35, "r63": -2.12}, "electrons_parts_pm_per_V": {"r41": -1.3, "r63": -1.23}, "ions_parts_pm_per_V": {"r41": -1.06, "r63": -0.89}, "refractive_indices_for_light_polarised": {"across c": 2.493, "along c": 2.427}}, "measured": ["Measured: refractive index 2.47 (chalcopyrite)."], "ground_state": {"method": "r²SCAN", "program": "dft", "energy_above_hull_meV_per_atom": 0, "magnetic_order": "none"}, "notes_on_the_results": {"notes": ["The electrons' response keeps r²SCAN's own gap, which is about 1.8 eV on its k-mesh, though a mesh can miss the band edges. The cell is clamped, as above its acoustic resonances, so the part that a piezoelectric strain adds is left out.", "The product n³r is largest for about the same light and field as r.", "The ratio of n³r to the clamped permittivity along the field is largest for about the same light and field as r.", "The k-points, the basis and the real-space grids leave an error of up to about 16% of the largest entry of χ⁽²⁾ or of the Raman tensors. That is the program's own bound, whose part from the k-points was 2 to 25 times the true error in our tests."]}, "run_times": {"this_property": ["r²SCAN DFPT Raman tensors and χ⁽²⁾ with their ground state, 2 runs (8 atoms, 6×6×6 k-mesh for the field's response in a reduced basis): 6.1 min (5×5×5 k-mesh) and 8.6 min (4×4×4 k-mesh) on 16 vCPUs (AMD EPYC).", "r²SCAN DFPT Γ-point phonons, permittivity and Born charges with their ground state (8 atoms, 75 k-points, 672-point k-mesh for the field's response in a reduced basis): 12 min on 16 vCPUs (Intel Xeon).", "Together these used 7.2 vCPU-hours."]}}